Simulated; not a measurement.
{"formula": "La3NiGa8Al2", "space_group": "Pmmm", "property": "Bader charges", "method": {"name": "r²SCAN, with Bader's analysis of the density", "program": "our DFT code", "known_error": "In our tests on over 100 crystals, our DFT code's and VASP's mean charges of an element differed by 0.01 e in the median, and by about 0.3 e at most, in perchlorates, where our DFT code's match a calculation with all the electrons."}, "notes": ["Sites are numbered by element in the order of the structure's list, and are given only where an element's atoms differ by 0.05 e or more.", "A Bader charge is not an oxidation state: in a salt it's usually smaller, and in an alloy it also counts how the atoms share the space.", "Our own script averages the atoms' charges, and gives any maximum of the density on a bond between two like atoms of a non-metal or metalloid to those atoms.", "Electrons between the atoms, as in an electride, count as an atom's unless the density has a maximum there."], "values": {"mean_charges_e": {"La": 1.42, "Ni": -1.7, "Ga": -0.62, "Al": 1.2}, "charges_of_unlike_sites_e": {"Ga1": -0.68, "Ga2": -1.07, "Ga3": -0.67, "Ga4": -0.06}, "mean_basin_volumes_Å3": {"La": 23.2, "Ni": 20.7, "Ga": 21.5, "Al": 11.4}}, "structure": {"cell": {"a": 4.274, "b": 4.318, "c": 15.432}, "sites": [["La", "1a", 0, 0, 0], ["La", "2s", 0.5, 0, 0.2518], ["Ni", "1d", 0.5, 0, 0.5], ["Ga", "2r", 0, 0.5, 0.1586], ["Ga", "2r", 0, 0.5, 0.3174], ["Ga", "2t", 0.5, 0.5, 0.0808], ["Ga", "2t", 0.5, 0.5, 0.4162], ["Al", "2q", 0, 0, 0.4163]], "relaxed_in": "r²SCAN", "starting_structure": "a calculated one, made by putting other elements into a structure from the Materials Project or the Crystallography Open Database and relaxing it with the learned potential PET-OMat"}, "ground_state": {"method": "r²SCAN", "program": "our DFT code", "energy_above_hull_meV_per_atom": 18, "magnetic_order": "none"}, "run_times": {"this_property": ["Our DFT code, r²SCAN single point with Bader charges (14 atoms, 324 k-points): 22 s on 16 vCPUs (AMD EPYC)."]}}